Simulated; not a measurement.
{"material": "amorphous Zn₆₇Sn₃₃ oxide", "nominal_atomic_percent": {"O": 57.08, "Sn": 14.16, "Zn": 28.76}, "how_its_cells_were_made": "The learned potential PET-MAD-S 1.6 cooled 6 melts of about 99 atoms (starting temperature 3200 to 3600 K) at 70 to 240 K/ps, with its pressure corrected to DFT's, to 45% of their starting temperature, and then to 300 K in a few ps. VASP, in r²SCAN+rVV10 without spin, then relaxed each glass's atoms and volume at 0 K. Springs kept the hot anions from pairing. So fast a quench leaves more disorder than a real glass has, and the composition may really crystallise or unmix.", "cell": "Number 5 of 6. One cell's values scatter about the glass's.", "atoms_in_the_cell": {"O": 56, "Sn": 14, "Zn": 28}, "structure": {"method": "A learned potential's quench, last relaxed in r²SCAN+rVV10 by our DFT code.", "cubic_cell_side_angstrom": 10.691, "positions_angstrom": {"O": [[3.01, 4.8, 4.86], [4.17, 2.61, 3.99], [4.46, 7.57, 9.27], [4.36, 3.33, 1.3], [10.19, 6.84, 7.21], [2.99, 3.87, 7.75], [5.12, 5.85, 7.0], [4.58, 8.88, 6.7], [0.96, 6.52, 4.29], [7.63, 7.87, 7.02], [5.48, 3.13, 6.47], [4.22, 7.62, 4.08], [10.23, 6.08, 1.21], [1.6, 9.07, 6.64], [0.33, 0.81, 3.28], [0.3, 4.28, 6.5], [5.48, 4.53, 9.4], [10.03, 2.64, 1.09], [7.81, 5.59, 5.49], [1.85, 1.9, 10.3], [7.74, 2.76, 10.34], [5.02, 0.54, 5.56], [6.35, 8.12, 1.38], [8.34, 6.3, 3.04], [9.83, 8.53, 4.53], [7.3, 1.8, 7.89], [1.87, 0.89, 7.63], [10.26, 0.7, 5.82], [2.85, 10.22, 4.37], [8.21, 7.81, 10.02], [8.13, 4.71, 8.18], [8.24, 0.45, 3.28], [1.25, 8.41, 2.19], [2.74, 5.22, 10.19], [10.2, 1.88, 8.58], [6.61, 5.66, 0.88], [7.23, 3.28, 2.22], [6.26, 9.89, 9.08], [6.8, 8.82, 4.28], [9.78, 9.88, 8.8], [2.76, 0.56, 1.61], [2.22, 9.52, 9.58], [1.86, 2.22, 5.45], [1.66, 3.53, 2.37], [8.95, 8.74, 1.85], [5.28, 1.91, 10.15], [5.6, 5.15, 3.65], [9.8, 3.96, 3.82], [0.25, 4.59, 9.45], [7.92, 2.71, 4.99], [7.69, 10.57, 6.33], [7.68, 0.16, 0.67], [0.25, 10.63, 0.5], [5.18, 10.32, 2.84], [3.4, 6.04, 2.11], [2.45, 6.69, 7.73]], "Sn": [[7.59, 4.46, 3.83], [3.98, 5.62, 8.65], [0.82, 0.36, 9.25], [3.09, 8.55, 8.01], [8.18, 6.88, 1.11], [3.58, 3.15, 5.91], [1.56, 0.21, 5.71], [4.77, 9.42, 4.7], [6.62, 1.57, 5.91], [3.59, 4.22, 2.89], [1.02, 1.68, 1.59], [6.88, 0.96, 9.68], [7.06, 9.73, 2.44], [6.13, 3.75, 0.48]], "Zn": [[0.5, 7.71, 5.79], [10.27, 7.06, 3.06], [9.1, 0.63, 7.51], [5.27, 6.67, 2.27], [9.19, 9.61, 0.03], [9.14, 8.03, 8.26], [1.98, 3.57, 9.44], [9.74, 2.02, 4.31], [8.02, 7.48, 5.0], [6.5, 3.64, 8.05], [8.84, 10.13, 4.89], [10.41, 4.29, 2.03], [9.31, 3.53, 9.44], [6.41, 9.31, 7.25], [6.96, 6.12, 7.38], [0.92, 4.61, 4.69], [8.39, 1.8, 1.71], [10.55, 9.68, 2.8], [3.78, 0.94, 3.24], [4.64, 6.08, 5.19], [2.04, 9.48, 0.86], [0.86, 5.63, 7.9], [1.1, 5.78, 0.16], [3.71, 1.67, 0.35], [2.46, 7.32, 3.26], [6.08, 8.23, 10.08], [9.26, 5.05, 6.64], [0.72, 2.57, 7.15]]}}, "density": {"method": "The volume that VASP's r²SCAN+rVV10 gave after the learned potential's quench.", "known_error": "It was 4% from the measured density (root mean square) in 45 oxide glasses and dense films.", "g_per_cm3": 5.96}, "thermal_conductivity": {"method": "Calculated by the harmonic theory of Allen and Feldman, in r²SCAN+rVV10 without spin, by our plane-wave PAW DFT code. That relaxed the cell's atoms again at its volume, to 0.003 eV/Å, and found its force constants by perturbation theory, at 500 eV and Γ. They were interpolated to 4×4×4 wavevectors, with the long-ranged forces of the Born charges. A mode's diffusivity sums its couplings to the others by the heat flux, and we gave that sum's delta function a Gaussian's standard deviation of 0.99 meV, which is four spacings of the lower half of the modes. The modes have Bose–Einstein statistics, and the structure is frozen at every temperature. Anharmonicity, the long free paths of sound waves, any electrons' heat and a film's interfaces are left out.", "known_error": "It usually reads low, and it failed its check on films. For about 55 bulk oxide glasses at room temperature, it gave a median 0.8 of the measured value, and 0.65 to 1.1 for eight in ten. About a quarter of those were measured as diffusivities, which we multiplied by our own heat capacities. For 19 oxide and nitride films the median was 0.8 too, but that range was 0.5 to 1.6, and it predicted the changes between one laboratory's films no better than assuming none. In–Zn and In–Ga–Zn oxides read 0.45 to 0.75, and no oxide of Hf or Zr could be checked. Other temperatures are nearly unchecked, and the cold values can be much lower still, as Si₃N₄'s was at 100 K.", "at_300_k_w_per_m_k": 0.812, "along_x_y_and_z_at_300_k_w_per_m_k": [0.809, 0.844, 0.782], "by_temperature_w_per_m_k": {"100 K": 0.468, "150 K": 0.611, "200 K": 0.705, "250 K": 0.769, "300 K": 0.812, "400 K": 0.863, "500 K": 0.891, "600 K": 0.907}}, "dielectric_response": {"method": "Perturbation theory in r²SCAN+rVV10 by our DFT code, on a shifted 2×2×2 mesh, with the ions' part from the harmonic modes at Γ. One soft mode can dominate that part in a cell.", "known_error": "These weren't themselves checked against measurements. In 356 oxide cells both constants were a median 2% above those of a method in VASP, whose static constant erred by about 25% against measured oxides. That one was 1.6 to 1.8 times too high for five of nine films with much La or Zr, and only 0.4 to 0.6 of the four highest measured constants, those of Nb₂O₅, SrTa₂O₆, LaLuO₃ and a bismuth borate.", "electronic_dielectric_constant": 4.26, "static_dielectric_constant": 14.7, "mean_born_charges_e": {"O": -2.06, "Sn": 3.96, "Zn": 2.14}}, "notes_on_the_results": {"remarks": ["1 of the 6 melts showed Bragg peaks at first, and ended amorphous only when cooled again, faster."]}, "run_times": ["r²SCAN+rVV10 relaxation, perturbation theory with a field and Allen–Feldman sums in our DFT code (98 atoms): 635 s on 16 vCPUs (AMD EPYC)."]}